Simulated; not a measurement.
{"formula": "Mg6ZnIn", "space_group": "P-6m2", "property": "optical response and colour of a metal", "method": {"name": "r²SCAN", "program": "dft", "known_error": "In our tests on 21 metals, its reflectance near 633 nm missed the measured one by 4 percentage points in the median, but by 19 to 28 in copper, TiN and AuAl₂, and in an earlier test by 38 in VN."}, "notes": ["The spectrum is that of independent particles, without local fields or spin–orbit coupling. The free electrons' damping isn't calculated, but taken as 0.1 eV. The transitions between bands are smeared by 0.1 eV, and their lifetimes, which would smooth peaks and dips, are left out.", "A reflectance is a flat surface's at normal incidence, and the colour is that of its mirror reflection in daylight. They and ε are means over polarisations. The film is free-standing and has that mean ε, and the sunlight is AM1.5G. The sphere is far smaller than the wavelength, and a value for a range is a mean over photon energy.", "The lowest plasmon is taken as the first energy at which ε₁ rises through zero with an ε₂ under 2, or under 5 if that zero is sharp. The strongest peak of energy loss can lie far higher. Over 8 eV ε₁ often grazes zero, so the plasmon can be many eV wide, and another zero could have counted. Its energy hasn't been tested against measurement."], "values": {"unscreened_plasma_energy_of_free_electrons_eV": 6.16, "least_unscreened_plasma_energy_over_polarisations_eV": 5.9, "polarisation_of_plasmon_and_onset": "none, as they are those of the mean ε", "lowest_plasmon_eV": 11.4, "interband_onset_eV": null, "reflectance_percent": {"450 nm": 86, "550 nm": 84, "633 nm": 84, "650 nm": 84}, "permittivity_at_633_nm": {"ε1": -33, "ε2": 20}, "interband_ε2": {"0.5 eV": 138, "0.75 eV": 104, "1 eV": 73, "1.25 eV": 56, "1.5 eV": 32, "2 eV": 19, "3 eV": 5.1, "5 eV": 0.85}, "plasmonic_quality_−ε1/ε2_at_633_nm": 1.6, "colour_CIELAB": {"L*": 94, "a*": 0, "b*": -1, "C*": 1}, "sunlight_absorbed_by_an_opaque_piece_percent": 15, "daylight_through_a_10_nm_film_percent": 16, "width_of_hyperbolic_range_eV": 0.0, "absorption_of_a_small_sphere_in_water_um2_per_um3": {"400 to 700 nm": 5.9, "700 to 1350 nm": 1.7}, "mean_interband_ε2_from_800_to_2500_nm": 76}, "structure": {"cell": {"a": 6.234, "c": 4.984}, "sites": [["Mg", "3j", 0.5007, 0.4993, 0], ["Mg", "3k", 0.8378, 0.1622, 0.5], ["Zn", "1a", 0, 0, 0], ["In", "1d", "1/3", "2/3", 0.5]], "relaxed_in": "r²SCAN", "starting_structure": "a calculated one from the Open Quantum Materials Database"}, "ground_state": {"method": "r²SCAN", "program": "dft", "energy_above_hull_meV_per_atom": 25, "magnetic_order": "none"}, "notes_on_the_results": {"notes": ["The free electrons' plasma energy is 6.16 eV (6.3 across c and 5.9 along c). With the transitions between bands, the lowest plasmon lies at 11.40 eV, where the mean ε₁ rises through zero and ε₂, with the free electrons' part, is 0.13.", "The mean ε₂ of the transitions between bands is already over 1 at 0.3 eV, the lowest energy that is looked at, so no onset is given. But it falls under 1 higher up. Counting only energies below 5 eV, it stays there longest from 4.77 eV, and that stretch lasts up to 20 eV, as far as is looked. A clear window, in which it stays under 1 just above the plasmon, is looked for only where the plasmon lies under 5 eV.", "The absorption of a small sphere of it in water has no strong, clear peak between 0.5 and 5 eV, but rises to 167 μm² per μm³ by 5 eV. The sphere's plasmon needs ε₁ near −3.5 and a small ε₂."]}, "run_times": {"this_property": ["r²SCAN single point with independent-particle optics (8 atoms, 441 k-points, 95 bands, k·p interpolation between the k-points): 35 s on 4 vCPUs (AMD EPYC)."]}}